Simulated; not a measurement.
{"material": "RhPb₂ on AlN(0001)", "family": "contacts to nitride semiconductors", "design": {"semiconductor": "AlN", "face": "(0001)", "contact": "RhPb2"}, "name": "RhPb₂ on AlN(0001)", "semiconductor": "AlN", "semiconductor_face": "(0001)", "contact": "RhPb2", "contact_structure": "relaxed from COD 1524519", "contact_space_group": "I4/mcm", "spin": "none, so any magnetic order is left out", "terminating_element": null, "segregated_element": null, "method": "Periodic cells of alternating semiconductor and contact, each with two interfaces and its own orientation of the contact, which takes the strain. The learned potential PET-MAD chose each cell's endings and arrangement. Our DFT code then relaxed all but the semiconductor's middle in r²SCAN (PAW, 480 eV). A barrier joins r²SCAN's Fermi level to the bulk's HSE06 band edges through the electrostatic potential in that middle, with spin–orbit coupling in the valence edge. It is the named face's, and the interface energy is the mean of that face's and the opposite one's. The interface energy is against the bulk semiconductor and the strained contact, whose strain energy is the learned potential's, at the chemical potentials given, which are in the middle of any range that is left free, and against the pure element for any added atoms. That with no reservoir has each cell at the potentials that favour it least, of those that the two crystals allow. A relaxation has settled once its forces are under 0.12 eV/Å and the next step promises under 0.03 eV, or once they are under 0.35 eV/Å and two steps have gained under 0.03 eV.", "check_against_measurements": {"summary": "This method failed its comparison with measurements on such contacts. Against published electron barriers of 13 contacts on GaN and AlN, it was 1.16 eV off (root mean square), though studies of n-type and p-type layers differ by more than that among themselves. Within one study, the difference between two contacts was 1.00 eV off, which is worse than the 0.42 eV of predicting none. AlGaN₂, BN, most compounds and interface energies are unchecked. That comparison came before the search was made to favour stoichiometric faces, and a rerun of most of its cases was still worse than predicting none. The calculated gaps of GaN and AlN are 3.15 and 5.61 eV, against a measured 3.43 (Liu et al., MRS Proceedings) and 6.02 (Physical Review B 82, 075208, 2010). So these values are this method's, and aren't known to be a real contact's.", "properties": {}}, "notes": ["on this polar face the barrier is rough, as the potential's slope in the semiconductor's middle is followed in a straight line to the face", "every interface is clean and at 0 K; the search lets the outer 3 to 4 Å of each crystal mix, which for a reactive metal can take up most or all of the contact, as that may be only 11 Å thick", "the search is short and can miss the lowest arrangement, and the barriers have no image lowering or band bending", "the k-mesh is shifted to leave out the zone's centre, so states at a band's very edge aren't sampled; a negative barrier means that the Fermi level lies in the band, and its size is rough", "VASP supplied the band edges' small steps from the k-mesh to the true extrema, and the spin–orbit shift", "in choosing the cells, any more or less N than a stoichiometric face has was priced at whichever end of the semiconductor's range of chemical potentials favours it least", "the search could add or remove outer atoms, so the element that meets the contact needn't be the one that usually ends this face"], "electron_barrier_eV": 2.47, "hole_barrier_eV": 3.14, "hse06_band_gap_eV": 5.61, "interface_energy_J_per_m2": 2.06, "interface_energy_with_no_reservoir_J_per_m2": 2.08, "values_are": "means over the cells", "cells_without_a_result": 0, "barrier_standard_error_eV": 0.16, "barrier_standard_error_is": "from the 0.27 eV by which such a contact's cells usually scatter", "chemical_potentials_against_the_elements_eV": {"Al": -1.63, "N": -1.63, "Rh": -0.17, "Pb": -0.08}, "cells": [{"contact_face": "(101)", "contact_strains_percent": [1.5, -4.1], "area_angstrom2": 58.5, "formula": "Al63N63Pb24Rh13", "electron_barrier_eV": 2.19, "hole_barrier_eV": 3.42, "interface_energy_J_per_m2": 2.01, "rough_electron_barrier_at_the_opposite_face_eV": 3.87, "k_mesh": [6, 4, 1], "largest_force_eV_per_angstrom": 0.069, "relaxation_settled": true, "thickest_mixed_layer_angstrom": 0.0, "contact_atoms": 37, "contact_atoms_over_3.6_angstrom_from_the_semiconductors": 24, "structure_from_the_learned_potential": {"lattice_angstrom": [[0.0, 5.38, 0.0], [-10.871, -2.69, 0.0], [-5.259, -2.217, 36.966]], "species": ["Pb", "Pb", "Rh", "Rh", "Pb", "Pb", "Rh", "Pb", "Rh", "Pb", "Pb", "Pb", "N", "N", "N", "N", "N", "N", "N", "Al", "Al", "Al", "Al", "Al", "Al", "Al", "N", "N", "N", "N", "N", "N", "N", "Al", "Al", "Al", "Al", "Al", "Al", "Al", "N", "N", "N", "N", "N", "N", "N", "Al", "Al", "Al", "Al", "Al", "Al", "Al", "N", "N", "N", "N", "N", "N", "N", "Al", "Al", "Al", "Al", "Al", "Al", "Al", "N", "N", "N", "N", "N", "N", "N", "Al", "Al", "Al", "Al", "Al", "Al", "Al", "N", "N", "N", "N", "N", "N", "N", "Al", "Al", "Al", "Al", "Al", "Al", "Al", "N", "N", "N", "N", "N", "N", "N", "Al", "Al", "Al", "Al", "Al", "Al", "Al", "N", "N", "N", "N", "N", "N", "N", "Al", "Al", "Al", "Al", "Al", "Al", "Al", "N", "N", "N", "N", "N", "N", "N", "Al", "Al", "Al", "Al", "Al", "Al", "Al", "Rh", "Rh", "Rh", "Pb", "Pb", "Pb", "Pb", "Pb", "Pb", "Rh", "Rh", "Pb", "Pb", "Pb", "Pb", "Rh", "Rh", "Pb", "Pb", "Pb", "Pb", "Rh", "Rh", "Pb", "Pb"], "cartesian_positions_angstrom": [[-0.86, 4.353, -15.285], [-6.233, 0.514, -15.108], [-0.178, 1.713, -14.986], [-5.685, 3.239, -14.91], [-8.561, 3.052, -14.529], [-3.079, 1.888, -14.346], [-1.236, 2.964, -12.582], [-9.114, 0.276, -12.503], [-6.228, -0.193, -12.454], [-3.485, -0.6, -12.442], [-0.357, 0.278, -12.399], [-6.136, 2.533, -12.158], [-1.544, 2.715, -10.353], [-6.217, -0.018, -10.252], [-9.308, 0.015, -10.214], [-7.702, 2.658, -10.207], [-4.722, 2.661, -10.208], [-3.128, -0.036, -10.224], [-10.86, -2.654, -10.158], [-3.113, 1.797, -9.784], [-7.754, -0.926, -9.688], [-9.278, 1.816, -9.665], [-0.012, 1.847, -9.667], [-1.559, 4.467, -9.67], [-4.695, -0.926, -9.641], [-6.217, 1.726, -9.532], [-3.096, 1.798, -7.822], [-7.763, -0.9, -7.76], [-9.312, 1.802, -7.758], [-0.006, 1.814, -7.764], [-1.555, 4.479, -7.77], [-4.668, -0.903, -7.744], [-6.209, 1.765, -7.676], [-3.107, 0.01, -7.201], [-0.002, 0.01, -7.194], [-9.315, 0.006, -7.181], [-1.563, 2.692, -7.18], [-4.639, 2.679, -7.174], [-7.768, 2.692, -7.158], [-6.218, -0.028, -7.13], [-9.318, 0.001, -5.274], [-6.213, -0.011, -5.243], [-7.767, 2.691, -5.26], [-3.105, 0.005, -5.286], [-4.649, 2.686, -5.27], [-0.002, 0.002, -5.283], [-1.556, 2.69, -5.275], [-0.001, 1.794, -4.688], [-7.771, -0.899, -4.674], [-9.322, 1.794, -4.685], [-4.651, -0.9, -4.682], [-6.21, 1.792, -4.684], [-1.554, 4.486, -4.691], [-3.103, 1.79, -4.68], [0.0, 1.793, -2.781], [-7.765, -0.897, -2.781], [-9.318, 1.793, -2.781], [-4.659, -0.897, -2.781], [-6.212, 1.793, -2.781], [-1.553, 4.483, -2.781], [-3.106, 1.793, -2.781], [-9.318, 0.0, -2.193], [-6.212, 0.0, -2.193], [-7.765, 2.69, -2.193], [-3.106, 0.0, -2.193], [-4.659, 2.69, -2.193], [0.0, 0.0, -2.193], [-1.553, 2.69, -2.193], [-9.318, 0.0, -0.294], [-6.212, 0.0, -0.294], [-7.765, 2.69, -0.294], [-3.106, 0.0, -0.294], [-4.659, 2.69, -0.294], [0.0, 0.0, -0.294], [-1.553, 2.69, -0.294], [0.0, 1.793, 0.294], [-7.765, -0.897, 0.294], [-9.318, 1.793, 0.294], [-4.659, -0.897, 0.294], [-6.212, 1.793, 0.294], [-1.553, 4.483, 0.294], [-3.106, 1.793, 0.294], [0.0, 1.793, 2.193], [-7.765, -0.897, 2.193], [-9.318, 1.793, 2.193], [-4.659, -0.897, 2.193], [-6.212, 1.793, 2.193], [-1.553, 4.483, 2.193], [-3.106, 1.793, 2.193], [-9.318, 0.0, 2.781], [-6.212, 0.0, 2.781], [-7.765, 2.69, 2.781], [-3.106, 0.0, 2.781], [-4.659, 2.69, 2.781], [0.0, 0.0, 2.781], [-1.553, 2.69, 2.781], [-9.317, 0.001, 4.68], [-6.21, -0.001, 4.693], [-7.758, 2.689, 4.684], [-3.11, 0.007, 4.701], [-4.651, 2.688, 4.703], [-0.003, 0.001, 4.69], [-1.564, 2.686, 4.698], [0.002, 1.799, 5.251], [-7.768, -0.899, 5.254], [-9.313, 1.795, 5.245], [-4.66, -0.896, 5.267], [-6.209, 1.792, 5.262], [-1.559, 4.482, 5.253], [-3.108, 1.792, 5.293], [-9.311, 1.804, 7.146], [-10.86, -0.88, 7.159], [-7.774, -0.9, 7.162], [-1.564, 4.478, 7.161], [-6.204, 1.79, 7.18], [-4.66, -0.898, 7.188], [-3.108, 1.788, 7.272], [-0.003, 0.006, 7.684], [-6.229, -0.01, 7.726], [-9.308, 0.025, 7.724], [-7.761, 2.687, 7.731], [-1.518, 2.704, 7.744], [-3.103, -0.041, 7.768], [-4.688, 2.709, 7.768], [-0.026, 0.015, 9.558], [-6.276, -0.049, 9.629], [-7.728, 2.662, 9.646], [-9.312, 0.077, 9.656], [-1.506, 2.679, 9.697], [-3.099, -0.042, 9.739], [-4.667, 2.724, 9.752], [-3.095, 1.788, 9.993], [-10.778, -0.931, 10.221], [-7.842, -0.936, 10.263], [-9.357, 1.893, 10.252], [-6.203, 1.706, 10.278], [-1.473, 4.474, 10.357], [-4.732, -0.82, 10.355], [-9.366, -1.925, 12.342], [-5.725, 0.473, 12.638], [-0.671, 4.407, 12.753], [-6.599, 3.173, 12.815], [-1.166, 1.714, 12.843], [-8.722, 0.686, 13.099], [-3.349, 4.562, 13.283], [-4.25, 1.915, 14.804], [-9.721, -2.124, 15.103], [-7.197, 1.92, 15.285], [-1.722, 0.561, 15.361], [-1.051, 3.272, 15.723], [-6.503, -0.734, 15.72], [-9.127, 0.659, 17.232], [-3.698, -0.685, 17.169], [-2.974, 2.004, 17.599], [-8.416, -2.02, 17.676], [-0.458, 0.701, 18.049], [-5.863, 2.011, 17.914], [-1.292, 3.488, 19.488], [-6.726, -0.574, 19.49], [-4.173, 3.455, 19.813], [-9.622, -0.552, 19.984], [-3.419, 0.779, 20.279], [-8.92, 2.16, 20.315]]}, "structure_relaxed_in_r2scan": {"lattice_angstrom": [[0.0, 5.38, 0.0], [-10.871, -2.69, 0.0], [-5.148, -2.219, 37.002]], "species": ["Pb", "Pb", "Rh", "Rh", "Pb", "Pb", "Rh", "Pb", "Rh", "Pb", "Pb", "Pb", "N", "N", "N", "N", "N", "N", "N", "Al", "Al", "Al", "Al", "Al", "Al", "Al", "N", "N", "N", "N", "N", "N", "N", "Al", "Al", "Al", "Al", "Al", "Al", "Al", "N", "N", "N", "N", "N", "N", "N", "Al", "Al", "Al", "Al", "Al", "Al", "Al", "N", "N", "N", "N", "N", "N", "N", "Al", "Al", "Al", "Al", "Al", "Al", "Al", "N", "N", "N", "N", "N", "N", "N", "Al", "Al", "Al", "Al", "Al", "Al", "Al", "N", "N", "N", "N", "N", "N", "N", "Al", "Al", "Al", "Al", "Al", "Al", "Al", "N", "N", "N", "N", "N", "N", "N", "Al", "Al", "Al", "Al", "Al", "Al", "Al", "N", "N", "N", "N", "N", "N", "N", "Al", "Al", "Al", "Al", "Al", "Al", "Al", "N", "N", "N", "N", "N", "N", "N", "Al", "Al", "Al", "Al", "Al", "Al", "Al", "Rh", "Rh", "Rh", "Pb", "Pb", "Pb", "Pb", "Pb", "Pb", "Rh", "Rh", "Pb", "Pb", "Pb", "Pb", "Rh", "Rh", "Pb", "Pb", "Pb", "Pb", "Rh", "Rh", "Pb", "Pb"], "cartesian_positions_angstrom": [[-0.915, 4.401, -15.25], [-6.306, 0.525, -15.081], [-0.236, 1.765, -15.04], [-5.75, 3.248, -14.896], [-8.661, 3.065, -14.578], [-3.116, 1.942, -14.342], [-1.284, 2.983, -12.533], [-9.125, 0.29, -12.509], [-6.204, -0.105, -12.448], [-3.484, -0.566, -12.43], [-0.383, 0.329, -12.389], [-6.176, 2.617, -12.14], [-1.548, 2.712, -10.324], [-6.213, -0.017, -10.224], [-9.3, 0.018, -10.204], [-7.698, 2.667, -10.195], [-4.724, 2.671, -10.202], [-3.129, -0.031, -10.207], [-10.859, -2.649, -10.152], [-3.12, 1.802, -9.773], [-7.751, -0.915, -9.68], [-9.278, 1.82, -9.667], [-0.007, 1.85, -9.664], [-1.558, 4.472, -9.671], [-4.693, -0.92, -9.63], [-6.211, 1.726, -9.535], [-3.098, 1.798, -7.808], [-7.763, -0.899, -7.748], [-9.311, 1.804, -7.754], [-0.004, 1.814, -7.756], [-1.553, 4.482, -7.764], [-4.665, -0.904, -7.73], [-6.209, 1.767, -7.672], [-3.105, 0.011, -7.197], [-0.0, 0.01, -7.193], [-9.315, 0.008, -7.18], [-1.561, 2.693, -7.181], [-4.64, 2.679, -7.17], [-7.767, 2.693, -7.157], [-6.216, -0.026, -7.132], [-9.317, 0.002, -5.269], [-6.213, -0.011, -5.241], [-7.767, 2.69, -5.255], [-3.103, 0.004, -5.28], [-4.649, 2.686, -5.263], [-0.0, 0.004, -5.278], [-1.556, 2.691, -5.272], [-0.001, 1.795, -4.692], [-7.77, -0.898, -4.678], [-9.322, 1.794, -4.688], [-4.651, -0.899, -4.685], [-6.209, 1.792, -4.688], [-1.552, 4.486, -4.694], [-3.102, 1.791, -4.683], [0.0, 1.793, -2.781], [-7.765, -0.897, -2.781], [-9.318, 1.793, -2.781], [-4.659, -0.897, -2.781], [-6.212, 1.793, -2.781], [-1.553, 4.483, -2.781], [-3.106, 1.793, -2.781], [-9.318, 0.0, -2.193], [-6.212, 0.0, -2.193], [-7.765, 2.69, -2.193], [-3.106, 0.0, -2.193], [-4.659, 2.69, -2.193], [0.0, 0.0, -2.193], [-1.553, 2.69, -2.193], [-9.318, 0.0, -0.294], [-6.212, 0.0, -0.294], [-7.765, 2.69, -0.294], [-3.106, 0.0, -0.294], [-4.659, 2.69, -0.294], [0.0, 0.0, -0.294], [-1.553, 2.69, -0.294], [0.0, 1.793, 0.294], [-7.765, -0.897, 0.294], [-9.318, 1.793, 0.294], [-4.659, -0.897, 0.294], [-6.212, 1.793, 0.294], [-1.553, 4.483, 0.294], [-3.106, 1.793, 0.294], [0.0, 1.793, 2.193], [-7.765, -0.897, 2.193], [-9.318, 1.793, 2.193], [-4.659, -0.897, 2.193], [-6.212, 1.793, 2.193], [-1.553, 4.483, 2.193], [-3.106, 1.793, 2.193], [-9.318, 0.0, 2.781], [-6.212, 0.0, 2.781], [-7.765, 2.69, 2.781], [-3.106, 0.0, 2.781], [-4.659, 2.69, 2.781], [0.0, 0.0, 2.781], [-1.553, 2.69, 2.781], [-9.318, -0.001, 4.675], [-6.212, -0.001, 4.689], [-7.759, 2.688, 4.679], [-3.109, 0.005, 4.696], [-4.651, 2.688, 4.695], [-0.003, -0.001, 4.687], [-1.562, 2.684, 4.693], [0.002, 1.798, 5.258], [-7.77, -0.9, 5.259], [-9.312, 1.791, 5.252], [-4.659, -0.899, 5.27], [-6.207, 1.794, 5.266], [-1.559, 4.478, 5.261], [-3.108, 1.79, 5.297], [-9.31, 1.796, 7.143], [-10.862, -0.884, 7.159], [-7.78, -0.904, 7.158], [-1.562, 4.47, 7.162], [-6.202, 1.793, 7.172], [-4.662, -0.9, 7.178], [-3.108, 1.785, 7.253], [0.001, -0.001, 7.701], [-6.232, -0.009, 7.731], [-9.312, 0.021, 7.753], [-7.761, 2.682, 7.75], [-1.521, 2.693, 7.768], [-3.106, -0.042, 7.781], [-4.684, 2.708, 7.788], [-0.019, 0.0, 9.559], [-6.278, -0.042, 9.609], [-7.727, 2.661, 9.646], [-9.319, 0.068, 9.67], [-1.513, 2.664, 9.707], [-3.104, -0.042, 9.722], [-4.66, 2.727, 9.747], [-3.1, 1.779, 10.025], [-10.778, -0.956, 10.25], [-7.833, -0.936, 10.269], [-9.35, 1.887, 10.292], [-6.199, 1.708, 10.302], [-1.478, 4.472, 10.36], [-4.739, -0.806, 10.367], [-9.349, -1.953, 12.385], [-5.71, 0.42, 12.603], [-0.752, 4.484, 12.718], [-6.592, 3.123, 12.85], [-1.086, 1.798, 12.954], [-8.79, 0.679, 13.2], [-3.358, 4.62, 13.369], [-4.272, 1.956, 14.88], [-9.716, -2.078, 15.201], [-7.222, 1.93, 15.3], [-1.786, 0.604, 15.442], [-1.106, 3.316, 15.841], [-6.534, -0.735, 15.764], [-9.105, 0.695, 17.298], [-3.722, -0.668, 17.233], [-2.937, 2.009, 17.763], [-8.387, -1.988, 17.764], [-0.435, 0.729, 18.129], [-5.867, 2.013, 17.965], [-1.261, 3.52, 19.542], [-6.716, -0.553, 19.53], [-4.192, 3.47, 19.817], [-9.644, -0.555, 20.039], [-3.396, 0.807, 20.364], [-8.893, 2.171, 20.382]]}}, {"contact_face": "(112)", "contact_strains_percent": [-2.0, -3.8], "area_angstrom2": 50.1, "formula": "Al54N54Pb18Rh10", "electron_barrier_eV": 2.55, "hole_barrier_eV": 3.06, "interface_energy_J_per_m2": 2.05, "rough_electron_barrier_at_the_opposite_face_eV": 3.66, "k_mesh": [6, 4, 1], "largest_force_eV_per_angstrom": 0.042, "relaxation_settled": true, "thickest_mixed_layer_angstrom": 0.0, "contact_atoms": 28, "contact_atoms_over_3.6_angstrom_from_the_semiconductors": 17, "structure_from_the_learned_potential": {"lattice_angstrom": [[0.0, 5.38, 0.0], [-9.318, 0.0, 0.0], [3.144, 0.735, 35.337]], "species": ["Pb", "Pb", "Rh", "Rh", "Pb", "Pb", "Pb", "Rh", "Pb", "N", "N", "N", "N", "N", "N", "Al", "Al", "Al", "Al", "Al", "Al", "N", "N", "N", "N", "N", "N", "Al", "Al", "Al", "Al", "Al", "Al", "N", "N", "N", "N", "N", "N", "Al", "Al", "Al", "Al", "Al", "Al", "N", "N", "N", "N", "N", "N", "Al", "Al", "Al", "Al", "Al", "Al", "N", "N", "N", "N", "N", "N", "Al", "Al", "Al", "Al", "Al", "Al", "N", "N", "N", "N", "N", "N", "Al", "Al", "Al", "Al", "Al", "Al", "N", "N", "N", "N", "N", "N", "Al", "Al", "Al", "Al", "Al", "Al", "N", "N", "N", "N", "N", "N", "Al", "Al", "Al", "Al", "Al", "Al", "N", "N", "N", "N", "N", "N", "Al", "Al", "Al", "Al", "Al", "Al", "Rh", "Rh", "Pb", "Rh", "Pb", "Pb", "Pb", "Rh", "Rh", "Pb", "Pb", "Pb", "Pb", "Rh", "Rh", "Pb", "Pb", "Pb", "Pb"], "cartesian_positions_angstrom": [[-4.386, 1.277, -14.937], [-7.486, 1.52, -14.935], [-8.188, 4.169, -14.941], [-3.569, 3.966, -14.658], [-1.205, 2.815, -12.625], [-5.209, 3.174, -12.492], [-2.705, 0.162, -12.471], [-7.838, 2.733, -12.451], [-7.923, 0.046, -12.159], [-4.668, 2.704, -10.267], [-7.774, 2.675, -10.256], [-1.551, 2.694, -10.243], [-6.265, 5.35, -10.233], [-3.105, 0.004, -10.221], [-9.271, 5.36, -10.19], [-6.226, 1.765, -9.704], [-3.11, 1.823, -9.692], [-4.688, 4.499, -9.682], [0.0, 1.784, -9.673], [-1.526, 4.474, -9.668], [-7.755, 4.422, -9.556], [-3.11, 1.801, -7.781], [-6.212, 1.792, -7.777], [-4.659, 4.488, -7.775], [-1.551, 4.487, -7.763], [0.001, 1.792, -7.757], [-7.761, 4.461, -7.692], [-4.663, 2.693, -7.187], [-3.106, 0.007, -7.188], [-1.554, 2.692, -7.182], [-6.204, 0.003, -7.17], [-0.003, 0.0, -7.165], [-7.763, 2.666, -7.147], [-6.208, 5.381, -5.269], [-7.764, 2.679, -5.254], [-3.107, 5.381, -5.28], [-4.66, 2.691, -5.28], [-0.003, -0.001, -5.266], [-1.555, 2.689, -5.276], [-7.764, 4.481, -4.685], [-0.005, 1.79, -4.678], [-4.657, 4.483, -4.684], [-6.207, 1.791, -4.677], [-1.556, 4.482, -4.684], [-3.107, 1.794, -4.686], [-7.765, 4.483, -2.781], [0.0, 1.793, -2.781], [-4.659, 4.483, -2.781], [-6.212, 1.793, -2.781], [-1.553, 4.483, -2.781], [-3.106, 1.793, -2.781], [-6.212, 5.38, -2.193], [-7.765, 2.69, -2.193], [-3.106, 5.38, -2.193], [-4.659, 2.69, -2.193], [0.0, 0.0, -2.193], [-1.553, 2.69, -2.193], [-6.212, 5.38, -0.294], [-7.765, 2.69, -0.294], [-3.106, 5.38, -0.294], [-4.659, 2.69, -0.294], [0.0, 0.0, -0.294], [-1.553, 2.69, -0.294], [-7.765, 4.483, 0.294], [0.0, 1.793, 0.294], [-4.659, 4.483, 0.294], [-6.212, 1.793, 0.294], [-1.553, 4.483, 0.294], [-3.106, 1.793, 0.294], [-7.765, 4.483, 2.193], [0.0, 1.793, 2.193], [-4.659, 4.483, 2.193], [-6.212, 1.793, 2.193], [-1.553, 4.483, 2.193], [-3.106, 1.793, 2.193], [-6.212, 5.38, 2.781], [-7.765, 2.69, 2.781], [-3.106, 5.38, 2.781], [-4.659, 2.69, 2.781], [0.0, 0.0, 2.781], [-1.553, 2.69, 2.781], [-6.21, 5.382, 4.69], [-7.758, 2.689, 4.701], [-3.111, 5.377, 4.688], [-4.662, 2.687, 4.696], [0.001, 0.004, 4.686], [-1.556, 2.69, 4.686], [-7.763, 4.49, 5.258], [-0.002, 1.797, 5.257], [-4.664, 4.481, 5.267], [-6.206, 1.786, 5.28], [-1.554, 4.486, 5.252], [-3.107, 1.789, 5.259], [-1.551, 4.492, 7.156], [-7.766, 4.496, 7.168], [-3.105, 1.782, 7.172], [-0.004, 1.813, 7.172], [-4.669, 4.474, 7.183], [-6.201, 1.776, 7.226], [-7.764, 2.709, 7.703], [-1.568, 2.709, 7.72], [-4.633, 2.691, 7.751], [-3.108, 5.362, 7.738], [-0.004, 0.016, 7.728], [-6.217, 5.345, 7.786], [-7.742, 2.716, 9.628], [-0.003, 0.079, 9.635], [-3.12, 5.318, 9.642], [-1.589, 2.721, 9.641], [-4.615, 2.66, 9.692], [-6.248, 5.33, 9.758], [-6.205, 1.789, 10.064], [-0.014, 1.896, 10.135], [-3.069, 1.707, 10.228], [-1.511, 4.512, 10.328], [-7.869, 4.463, 10.36], [-4.641, 4.446, 10.405], [-2.69, 0.21, 12.386], [-0.064, 3.846, 12.507], [-5.44, 1.277, 12.807], [-5.02, 3.999, 12.934], [-9.224, 1.126, 12.848], [-2.573, 2.827, 13.187], [-7.36, 3.774, 14.322], [-5.102, 2.393, 15.421], [-0.362, 2.395, 15.35], [-4.217, 5.111, 15.362], [-1.162, 5.072, 15.371], [-7.374, 0.949, 16.174], [-2.688, 2.337, 16.988], [-0.332, 0.892, 17.981], [-5.022, 0.975, 17.924], [-8.896, 3.574, 18.035], [-5.862, 3.658, 17.916], [-2.697, 4.882, 18.902], [-7.388, 0.733, 19.736]]}, "structure_relaxed_in_r2scan": {"lattice_angstrom": [[0.0, 5.38, 0.0], [-9.318, 0.0, 0.0], [3.085, 0.798, 35.333]], "species": ["Pb", "Pb", "Rh", "Rh", "Pb", "Pb", "Pb", "Rh", "Pb", "N", "N", "N", "N", "N", "N", "Al", "Al", "Al", "Al", "Al", "Al", "N", "N", "N", "N", "N", "N", "Al", "Al", "Al", "Al", "Al", "Al", "N", "N", "N", "N", "N", "N", "Al", "Al", "Al", "Al", "Al", "Al", "N", "N", "N", "N", "N", "N", "Al", "Al", "Al", "Al", "Al", "Al", "N", "N", "N", "N", "N", "N", "Al", "Al", "Al", "Al", "Al", "Al", "N", "N", "N", "N", "N", "N", "Al", "Al", "Al", "Al", "Al", "Al", "N", "N", "N", "N", "N", "N", "Al", "Al", "Al", "Al", "Al", "Al", "N", "N", "N", "N", "N", "N", "Al", "Al", "Al", "Al", "Al", "Al", "N", "N", "N", "N", "N", "N", "Al", "Al", "Al", "Al", "Al", "Al", "Rh", "Rh", "Pb", "Rh", "Pb", "Pb", "Pb", "Rh", "Rh", "Pb", "Pb", "Pb", "Pb", "Rh", "Rh", "Pb", "Pb", "Pb", "Pb"], "cartesian_positions_angstrom": [[-4.426, 1.273, -14.92], [-7.503, 1.52, -14.914], [-8.078, 4.188, -14.939], [-3.529, 3.988, -14.552], [-1.214, 2.811, -12.611], [-5.225, 3.181, -12.487], [-2.737, 0.185, -12.459], [-7.846, 2.685, -12.441], [-7.943, 0.013, -12.163], [-4.671, 2.708, -10.253], [-7.773, 2.681, -10.228], [-1.549, 2.699, -10.233], [-6.264, 5.353, -10.222], [-3.1, 0.009, -10.214], [-9.269, 5.367, -10.178], [-6.226, 1.768, -9.7], [-3.11, 1.831, -9.691], [-4.689, 4.502, -9.678], [0.003, 1.79, -9.671], [-1.52, 4.479, -9.665], [-7.752, 4.427, -9.55], [-3.11, 1.802, -7.775], [-6.214, 1.793, -7.766], [-4.657, 4.49, -7.767], [-1.553, 4.488, -7.757], [-0.001, 1.794, -7.748], [-7.762, 4.465, -7.683], [-4.664, 2.694, -7.187], [-3.106, 0.009, -7.185], [-1.555, 2.693, -7.18], [-6.203, 0.006, -7.168], [-0.005, 0.002, -7.163], [-7.764, 2.669, -7.148], [-6.207, 5.382, -5.263], [-7.764, 2.681, -5.252], [-3.106, 5.383, -5.276], [-4.659, 2.693, -5.276], [-0.004, 0.001, -5.26], [-1.556, 2.691, -5.271], [-7.764, 4.482, -4.688], [-0.004, 1.793, -4.681], [-4.656, 4.484, -4.686], [-6.208, 1.792, -4.68], [-1.556, 4.484, -4.686], [-3.108, 1.795, -4.688], [-7.765, 4.483, -2.781], [0.0, 1.793, -2.781], [-4.659, 4.483, -2.781], [-6.212, 1.793, -2.781], [-1.553, 4.483, -2.781], [-3.106, 1.793, -2.781], [-6.212, 5.38, -2.193], [-7.765, 2.69, -2.193], [-3.106, 5.38, -2.193], [-4.659, 2.69, -2.193], [0.0, 0.0, -2.193], [-1.553, 2.69, -2.193], [-6.212, 5.38, -0.294], [-7.765, 2.69, -0.294], [-3.106, 5.38, -0.294], [-4.659, 2.69, -0.294], [0.0, 0.0, -0.294], [-1.553, 2.69, -0.294], [-7.765, 4.483, 0.294], [0.0, 1.793, 0.294], [-4.659, 4.483, 0.294], [-6.212, 1.793, 0.294], [-1.553, 4.483, 0.294], [-3.106, 1.793, 0.294], [-7.765, 4.483, 2.193], [0.0, 1.793, 2.193], [-4.659, 4.483, 2.193], [-6.212, 1.793, 2.193], [-1.553, 4.483, 2.193], [-3.106, 1.793, 2.193], [-6.212, 5.38, 2.781], [-7.765, 2.69, 2.781], [-3.106, 5.38, 2.781], [-4.659, 2.69, 2.781], [0.0, 0.0, 2.781], [-1.553, 2.69, 2.781], [-6.21, 5.38, 4.684], [-7.756, 2.688, 4.693], [-3.112, 5.376, 4.682], [-4.662, 2.686, 4.69], [0.002, 0.003, 4.682], [-1.555, 2.688, 4.679], [-7.76, 4.487, 5.264], [-0.001, 1.799, 5.262], [-4.665, 4.478, 5.274], [-6.205, 1.783, 5.287], [-1.555, 4.485, 5.255], [-3.108, 1.789, 5.266], [-1.554, 4.491, 7.146], [-7.763, 4.49, 7.164], [-3.104, 1.782, 7.167], [-0.002, 1.814, 7.164], [-4.672, 4.469, 7.18], [-6.2, 1.772, 7.217], [-7.76, 2.704, 7.729], [-1.568, 2.709, 7.738], [-4.634, 2.685, 7.777], [-3.11, 5.36, 7.752], [-0.004, 0.013, 7.73], [-6.218, 5.343, 7.811], [-7.739, 2.71, 9.638], [-0.004, 0.076, 9.611], [-3.127, 5.314, 9.636], [-1.584, 2.731, 9.637], [-4.617, 2.654, 9.697], [-6.249, 5.327, 9.766], [-6.204, 1.783, 10.114], [-0.016, 1.883, 10.141], [-3.054, 1.704, 10.251], [-1.503, 4.529, 10.339], [-7.885, 4.463, 10.373], [-4.642, 4.44, 10.42], [-2.633, 0.282, 12.407], [0.013, 3.941, 12.53], [-5.387, 1.352, 12.835], [-4.935, 4.05, 13.012], [-9.136, 1.21, 12.859], [-2.485, 2.901, 13.133], [-7.334, 3.817, 14.373], [-5.2, 2.394, 15.458], [-0.323, 2.43, 15.38], [-4.249, 5.125, 15.433], [-1.168, 5.119, 15.349], [-7.416, 0.973, 16.236], [-2.692, 2.338, 16.907], [-0.338, 0.943, 18.083], [-5.029, 1.066, 17.969], [-8.963, 3.605, 18.061], [-5.868, 3.713, 17.927], [-2.692, 4.935, 18.886], [-7.396, 0.672, 19.73]]}}, {"contact_face": "(310)", "contact_strains_percent": [5.6, 1.2], "area_angstrom2": 66.8, "formula": "Al72N72Pb23Rh13", "electron_barrier_eV": 2.67, "hole_barrier_eV": 2.93, "interface_energy_J_per_m2": 2.11, "rough_electron_barrier_at_the_opposite_face_eV": 4.09, "k_mesh": [4, 4, 1], "largest_force_eV_per_angstrom": 0.105, "relaxation_settled": true, "thickest_mixed_layer_angstrom": 0.0, "contact_atoms": 36, "contact_atoms_over_3.6_angstrom_from_the_semiconductors": 23, "structure_from_the_learned_potential": {"lattice_angstrom": [[-6.212, 0.0, 0.0], [3.106, -10.759, 0.0], [-1.558, 1.687, 35.485]], "species": ["Pb", "Pb", "Rh", "Rh", "Pb", "Pb", "Rh", "Rh", "Pb", "Pb", "Pb", "N", "N", "N", "N", "N", "N", "N", "N", "Al", "Al", "Al", "Al", "Al", "Al", "Al", "Al", "N", "N", "N", "N", "N", "N", "N", "N", "Al", "Al", "Al", "Al", "Al", "Al", "Al", "Al", "N", "N", "N", "N", "N", "N", "N", "N", "Al", "Al", "Al", "Al", "Al", "Al", "Al", "Al", "N", "N", "N", "N", "N", "N", "N", "N", "Al", "Al", "Al", "Al", "Al", "Al", "Al", "Al", "N", "N", "N", "N", "N", "N", "N", "N", "Al", "Al", "Al", "Al", "Al", "Al", "Al", "Al", "N", "N", "N", "N", "N", "N", "N", "N", "Al", "Al", "Al", "Al", "Al", "Al", "Al", "Al", "N", "N", "N", "N", "N", "N", "N", "N", "Al", "Al", "Al", "Al", "Al", "Al", "Al", "Al", "N", "N", "N", "N", "N", "N", "N", "N", "Al", "Al", "Al", "Al", "Al", "Al", "Al", "Al", "N", "N", "N", "N", "N", "N", "N", "N", "Al", "Al", "Al", "Al", "Al", "Al", "Al", "Al", "Rh", "Rh", "Rh", "Pb", "Pb", "Pb", "Pb", "Pb", "Pb", "Rh", "Rh", "Pb", "Pb", "Pb", "Pb", "Rh", "Rh", "Pb", "Pb", "Pb", "Pb", "Rh", "Rh", "Pb", "Pb"], "cartesian_positions_angstrom": [[1.554, -5.907, -14.784], [1.555, -9.804, -14.545], [-3.156, -1.366, -14.274], [0.055, -1.363, -14.273], [-1.551, -7.116, -13.861], [-1.552, -3.127, -12.678], [0.081, -5.449, -12.378], [-3.189, -5.45, -12.377], [-4.658, -3.022, -12.48], [1.553, -7.835, -12.232], [-1.552, -10.092, -12.059], [-1.554, -2.681, -10.329], [0.002, -5.382, -10.248], [-3.11, -5.382, -10.248], [-3.043, -10.732, -10.247], [-0.065, -10.732, -10.245], [-1.555, -8.145, -10.204], [-4.66, -2.693, -10.203], [1.551, -8.072, -10.043], [-1.554, -0.862, -9.828], [-1.555, -6.331, -9.764], [-3.084, -3.587, -9.688], [-0.024, -3.588, -9.688], [1.552, -6.236, -9.62], [-0.026, -8.978, -9.579], [-3.083, -8.978, -9.578], [-4.66, -0.922, -9.596], [-1.553, -0.891, -7.84], [-1.553, -6.282, -7.799], [-3.097, -3.586, -7.781], [-0.009, -3.586, -7.781], [1.553, -6.256, -7.73], [-4.659, -0.913, -7.719], [0.001, -8.974, -7.695], [-3.107, -8.974, -7.695], [-1.553, -2.672, -7.204], [-0.018, -5.377, -7.18], [-3.089, -5.377, -7.181], [-1.553, -8.062, -7.162], [-3.094, -0.015, -7.171], [-0.012, -0.015, -7.17], [-4.659, -2.71, -7.176], [1.553, -8.061, -7.154], [-1.553, -8.064, -5.258], [-3.099, -5.378, -5.275], [-4.659, -2.702, -5.273], [1.553, -8.064, -5.254], [-0.007, -5.378, -5.274], [-1.553, -2.686, -5.29], [-3.1, -0.01, -5.266], [-0.006, -0.01, -5.266], [-3.106, -8.968, -4.686], [1.553, -6.27, -4.687], [-0.004, -3.587, -4.687], [-0.0, -8.968, -4.686], [-1.553, -6.276, -4.678], [-3.102, -3.587, -4.687], [-4.659, -0.903, -4.689], [-1.553, -0.902, -4.677], [-3.106, -8.966, -2.781], [1.553, -6.276, -2.781], [0.0, -3.586, -2.781], [0.0, -8.966, -2.781], [-1.553, -6.276, -2.781], [-3.106, -3.586, -2.781], [-4.659, -0.897, -2.781], [-1.553, -0.897, -2.781], [-1.553, -8.069, -2.193], [-3.106, -5.38, -2.193], [-4.659, -2.69, -2.193], [1.553, -8.069, -2.193], [0.0, -5.38, -2.193], [-1.553, -2.69, -2.193], [-3.106, 0.0, -2.193], [0.0, 0.0, -2.193], [-1.553, -8.069, -0.294], [-3.106, -5.38, -0.294], [-4.659, -2.69, -0.294], [1.553, -8.069, -0.294], [0.0, -5.38, -0.294], [-1.553, -2.69, -0.294], [-3.106, 0.0, -0.294], [0.0, 0.0, -0.294], [-3.106, -8.966, 0.294], [1.553, -6.276, 0.294], [0.0, -3.586, 0.294], [0.0, -8.966, 0.294], [-1.553, -6.276, 0.294], [-3.106, -3.586, 0.294], [-4.659, -0.897, 0.294], [-1.553, -0.897, 0.294], [-3.106, -8.966, 2.193], [1.553, -6.276, 2.193], [0.0, -3.586, 2.193], [0.0, -8.966, 2.193], [-1.553, -6.276, 2.193], [-3.106, -3.586, 2.193], [-4.659, -0.897, 2.193], [-1.553, -0.897, 2.193], [-1.553, -8.069, 2.781], [-3.106, -5.38, 2.781], [-4.659, -2.69, 2.781], [1.553, -8.069, 2.781], [0.0, -5.38, 2.781], [-1.553, -2.69, 2.781], [-3.106, 0.0, 2.781], [0.0, 0.0, 2.781], [-1.548, -8.079, 4.7], [-3.106, -5.384, 4.68], [-4.658, -2.683, 4.682], [1.548, -8.079, 4.7], [-0.0, -5.379, 4.679], [-1.554, -2.683, 4.682], [-3.106, 0.006, 4.7], [0.0, 0.004, 4.703], [-3.106, -8.962, 5.277], [1.55, -6.278, 5.249], [-0.0, -3.582, 5.247], [-0.0, -8.972, 5.295], [-1.551, -6.278, 5.249], [-3.106, -3.585, 5.245], [-4.656, -0.895, 5.272], [-1.556, -0.895, 5.272], [-3.105, -3.592, 7.139], [0.001, -3.584, 7.141], [-1.548, -6.278, 7.151], [1.548, -6.278, 7.152], [-4.654, -0.893, 7.194], [-1.556, -0.892, 7.194], [-3.106, -8.948, 7.213], [-0.0, -8.974, 7.262], [-3.106, -5.381, 7.698], [0.0, -5.368, 7.711], [-1.554, -2.708, 7.727], [-4.657, -2.708, 7.727], [-3.105, -10.756, 7.742], [-1.558, -8.036, 7.766], [1.558, -8.037, 7.766], [-3.106, -0.031, 7.801], [-3.107, -5.414, 9.591], [-0.001, -5.382, 9.606], [-1.571, -2.731, 9.622], [-4.639, -2.732, 9.624], [-3.105, -10.719, 9.664], [-1.555, -8.008, 9.741], [1.553, -8.009, 9.742], [-3.107, -0.044, 9.808], [-0.002, -8.96, 10.151], [-3.108, -8.928, 10.216], [-3.105, -3.67, 10.259], [-1.478, -0.984, 10.286], [-1.547, -6.153, 10.288], [1.543, -6.153, 10.288], [-4.736, -0.985, 10.289], [-0.001, -3.611, 10.341], [-0.003, -1.913, 12.334], [-1.44, -4.426, 12.436], [-4.783, -4.432, 12.438], [-3.108, -2.11, 12.817], [0.01, -8.638, 12.93], [-3.097, -9.9, 13.11], [-3.104, -6.586, 13.104], [-0.002, -5.777, 14.482], [0.003, -2.181, 14.964], [-1.607, -8.226, 15.072], [1.624, -8.222, 15.077], [0.003, -10.838, 15.387], [-3.105, -3.61, 15.58], [-3.104, -10.019, 16.807], [-3.104, -6.491, 16.858], [-1.562, -1.766, 17.204], [-4.642, -1.765, 17.206], [0.001, -7.948, 17.456], [0.002, -4.395, 17.467], [-3.107, -3.561, 18.976], [0.0, -10.83, 18.921], [1.535, -6.24, 19.277], [-1.531, -6.242, 19.277], [-0.0, -1.4, 19.534], [-3.106, -8.591, 19.67]]}, "structure_relaxed_in_r2scan": {"lattice_angstrom": [[-6.212, 0.0, 0.0], [3.106, -10.759, 0.0], [-1.556, 1.659, 35.435]], "species": ["Pb", "Pb", "Rh", "Rh", "Pb", "Pb", "Rh", "Rh", "Pb", "Pb", "Pb", "N", "N", "N", "N", "N", "N", "N", "N", "Al", "Al", "Al", "Al", "Al", "Al", "Al", "Al", "N", "N", "N", "N", "N", "N", "N", "N", "Al", "Al", "Al", "Al", "Al", "Al", "Al", "Al", "N", "N", "N", "N", "N", "N", "N", "N", "Al", "Al", "Al", "Al", "Al", "Al", "Al", "Al", "N", "N", "N", "N", "N", "N", "N", "N", "Al", "Al", "Al", "Al", "Al", "Al", "Al", "Al", "N", "N", "N", "N", "N", "N", "N", "N", "Al", "Al", "Al", "Al", "Al", "Al", "Al", "Al", "N", "N", "N", "N", "N", "N", "N", "N", "Al", "Al", "Al", "Al", "Al", "Al", "Al", "Al", "N", "N", "N", "N", "N", "N", "N", "N", "Al", "Al", "Al", "Al", "Al", "Al", "Al", "Al", "N", "N", "N", "N", "N", "N", "N", "N", "Al", "Al", "Al", "Al", "Al", "Al", "Al", "Al", "N", "N", "N", "N", "N", "N", "N", "N", "Al", "Al", "Al", "Al", "Al", "Al", "Al", "Al", "Rh", "Rh", "Rh", "Pb", "Pb", "Pb", "Pb", "Pb", "Pb", "Rh", "Rh", "Pb", "Pb", "Pb", "Pb", "Rh", "Rh", "Pb", "Pb", "Pb", "Pb", "Rh", "Rh", "Pb", "Pb"], "cartesian_positions_angstrom": [[1.559, -5.861, -14.798], [1.562, -9.77, -14.474], [-3.104, -1.36, -14.231], [0.027, -1.35, -14.228], [-1.536, -7.064, -13.897], [-1.546, -3.148, -12.684], [0.115, -5.411, -12.424], [-3.206, -5.408, -12.424], [-4.648, -2.975, -12.475], [1.568, -7.782, -12.217], [-1.554, -9.992, -11.986], [-1.552, -2.68, -10.326], [0.001, -5.382, -10.254], [-3.108, -5.383, -10.252], [-3.043, -10.722, -10.23], [-0.064, -10.723, -10.232], [-1.554, -8.148, -10.196], [-4.659, -2.692, -10.199], [1.552, -8.056, -10.034], [-1.553, -0.863, -9.829], [-1.553, -6.322, -9.773], [-3.079, -3.594, -9.696], [-0.026, -3.593, -9.696], [1.552, -6.222, -9.618], [-0.014, -8.969, -9.563], [-3.092, -8.969, -9.56], [-4.659, -0.921, -9.595], [-1.553, -0.891, -7.834], [-1.553, -6.284, -7.796], [-3.097, -3.586, -7.78], [-0.009, -3.587, -7.78], [1.553, -6.253, -7.721], [-4.659, -0.914, -7.714], [0.002, -8.97, -7.682], [-3.109, -8.97, -7.681], [-1.553, -2.672, -7.208], [-0.019, -5.376, -7.183], [-3.088, -5.376, -7.183], [-1.553, -8.059, -7.156], [-3.093, -0.015, -7.17], [-0.013, -0.015, -7.171], [-4.659, -2.711, -7.179], [1.552, -8.055, -7.147], [-1.553, -8.063, -5.252], [-3.099, -5.375, -5.271], [-4.659, -2.7, -5.271], [1.553, -8.061, -5.247], [-0.007, -5.375, -5.271], [-1.553, -2.684, -5.287], [-3.101, -0.008, -5.262], [-0.005, -0.008, -5.262], [-3.106, -8.967, -4.689], [1.553, -6.268, -4.69], [-0.004, -3.586, -4.691], [0.0, -8.967, -4.688], [-1.553, -6.274, -4.681], [-3.102, -3.586, -4.691], [-4.659, -0.903, -4.692], [-1.553, -0.9, -4.68], [-3.106, -8.966, -2.781], [1.553, -6.276, -2.781], [0.0, -3.586, -2.781], [0.0, -8.966, -2.781], [-1.553, -6.276, -2.781], [-3.106, -3.586, -2.781], [-4.659, -0.897, -2.781], [-1.553, -0.897, -2.781], [-1.553, -8.069, -2.193], [-3.106, -5.38, -2.193], [-4.659, -2.69, -2.193], [1.553, -8.069, -2.193], [0.0, -5.38, -2.193], [-1.553, -2.69, -2.193], [-3.106, 0.0, -2.193], [0.0, 0.0, -2.193], [-1.553, -8.069, -0.294], [-3.106, -5.38, -0.294], [-4.659, -2.69, -0.294], [1.553, -8.069, -0.294], [0.0, -5.38, -0.294], [-1.553, -2.69, -0.294], [-3.106, 0.0, -0.294], [0.0, 0.0, -0.294], [-3.106, -8.966, 0.294], [1.553, -6.276, 0.294], [0.0, -3.586, 0.294], [0.0, -8.966, 0.294], [-1.553, -6.276, 0.294], [-3.106, -3.586, 0.294], [-4.659, -0.897, 0.294], [-1.553, -0.897, 0.294], [-3.106, -8.966, 2.193], [1.553, -6.276, 2.193], [0.0, -3.586, 2.193], [0.0, -8.966, 2.193], [-1.553, -6.276, 2.193], [-3.106, -3.586, 2.193], [-4.659, -0.897, 2.193], [-1.553, -0.897, 2.193], [-1.553, -8.069, 2.781], [-3.106, -5.38, 2.781], [-4.659, -2.69, 2.781], [1.553, -8.069, 2.781], [0.0, -5.38, 2.781], [-1.553, -2.69, 2.781], [-3.106, 0.0, 2.781], [0.0, 0.0, 2.781], [-1.549, -8.079, 4.693], [-3.106, -5.382, 4.674], [-4.658, -2.68, 4.677], [1.548, -8.079, 4.693], [0.0, -5.379, 4.674], [-1.555, -2.68, 4.677], [-3.106, 0.006, 4.695], [-0.0, 0.004, 4.698], [-3.106, -8.962, 5.286], [1.552, -6.282, 5.252], [-0.0, -3.581, 5.246], [-0.0, -8.972, 5.305], [-1.551, -6.282, 5.252], [-3.107, -3.585, 5.249], [-4.656, -0.892, 5.28], [-1.557, -0.892, 5.281], [-3.108, -3.592, 7.136], [-0.001, -3.583, 7.129], [-1.55, -6.283, 7.142], [1.551, -6.283, 7.142], [-4.656, -0.891, 7.192], [-1.557, -0.892, 7.194], [-3.106, -8.95, 7.206], [0.0, -8.975, 7.253], [-3.105, -5.385, 7.706], [0.001, -5.371, 7.708], [-1.552, -2.708, 7.737], [-4.662, -2.706, 7.737], [-3.107, -10.752, 7.77], [-1.559, -8.04, 7.792], [1.559, -8.04, 7.794], [-3.107, -0.029, 7.83], [-3.103, -5.416, 9.584], [0.003, -5.377, 9.573], [-1.568, -2.737, 9.615], [-4.649, -2.733, 9.614], [-3.108, -10.721, 9.674], [-1.552, -8.011, 9.738], [1.552, -8.01, 9.742], [-3.107, -0.041, 9.812], [-0.001, -8.955, 10.183], [-3.105, -8.93, 10.284], [-3.111, -3.664, 10.231], [-1.473, -0.999, 10.31], [-1.53, -6.147, 10.289], [1.537, -6.145, 10.292], [-4.742, -0.996, 10.32], [-0.0, -3.622, 10.35], [0.012, -1.955, 12.372], [-1.397, -4.58, 12.43], [-4.748, -4.556, 12.428], [-3.05, -2.23, 12.828], [0.008, -8.595, 12.966], [-3.094, -9.903, 13.113], [-3.092, -6.626, 13.175], [0.013, -5.761, 14.538], [-0.006, -2.164, 15.009], [-1.611, -8.146, 15.104], [1.623, -8.158, 15.099], [-0.012, -10.876, 15.315], [-3.133, -3.564, 15.618], [-3.098, -9.999, 16.782], [-3.098, -6.456, 16.923], [-1.603, -1.706, 17.225], [-4.636, -1.675, 17.213], [0.022, -7.963, 17.452], [-0.035, -4.348, 17.493], [-3.146, -3.522, 18.958], [0.0, -10.784, 18.894], [1.523, -6.286, 19.289], [-1.479, -6.325, 19.286], [-0.008, -1.375, 19.484], [-3.102, -8.636, 19.626]]}}], "run_times": ["structure search with the learned potential PET-MAD, 3 runs (136 to 180 atoms): 521 to 1,095 s each on 16 vCPUs (AMD EPYC, Intel Xeon).", "r²SCAN relaxation in our DFT code, 3 runs (136 to 180 atoms): 316 to 380 s each on 16 vCPUs (AMD EPYC, Intel Xeon).", "r²SCAN single point in our DFT code (163 atoms): 1,104 s on 16 vCPUs (AMD EPYC).", "r²SCAN single point in our DFT code, 2 runs (136 to 180 atoms): 122 to 209 s each on 16 vCPUs (AMD EPYC)."]}